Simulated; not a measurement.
{"formula": "Ca2La3Ni2", "space_group": "C2/m", "property": "relaxed structure and formation energy", "method": {"name": "r²SCAN", "program": "dft", "known_error": "On alloys and other crystals with few anions or none in our tests, it missed measured formation enthalpies by 0.05 eV per atom and volumes by 1.5% on average. Its competing phases and elements may have used any of our builds. Put on one zero, their energies agreed within 0.13 meV per atom in nine of ten, but about one magnetic run in fifty ended in another state."}, "notes": ["A learned potential took the relaxation's first steps, and DFT finished it. No distortion of lower symmetry was looked for, except any that an order of spins or orbitals brings, so the crystal may be unstable against one.", "The hull is built from a list of measured and predicted phases of these elements, in the same method. Most of those were relaxed by a learned potential and then loosely by DFT, which in a few left the potential's cell as it was.", "In our tests the cohesive energies of 22 transition metals missed by 0.4 eV per atom on average, and a compound carries its elements' errors in proportion.", "The states at the Fermi level are averaged over about 0.1 eV.", "A label such as La1 counts that element's sites, in the structure's order.", "The formation energy is relative to fcc Ca, double hcp La and ferromagnetic fcc Ni.", "Our list of phases has no other structure of this formula, so none was compared."], "values": {"formation_energy_eV_per_atom": -0.124, "energy_above_hull_meV_per_atom": 42, "cohesive_energy_eV_per_atom": 3.73, "band_gap_eV": 0.0, "states_at_fermi_level_per_eV_per_atom": 0.57, "unenhanced_sommerfeld_coefficient_mJ_per_K2_per_mol_of_atoms": 1.34, "density_g_per_cm3": 4.87, "volume_Å3_per_atom": 29.9, "magnetic_order": "none", "dimensions_of_bonding": 3, "is_polar": false, "nearest_neighbours_Å": {"La–Ni": 2.83, "Ca–Ni": 3.09}, "neighbours": {"Ca": "2 Ni at 3.09 Å (77° apart), 5 La (1 at 3.70, 2 at 3.76 and 2 at 3.92 Å) and 4 Ca (2 at 3.74 and 2 at 3.84 Å)", "La1": "4 Ni at 3.01 Å, 4 La (2 at 3.61 and 2 at 3.84 Å) and 2 Ca at 3.70 Å", "La2": "3 Ni (2 at 2.83 and 1 at 2.87 Å), 6 La at 3.54 to 3.99 Å and 4 Ca (2 at 3.76 and 2 at 3.92 Å)", "Ni": "5 La (2 at 2.83, 1 at 2.87 and 2 at 3.01 Å) and 2 Ca at 3.09 Å"}, "shortest_distances_of_other_pairs_Å": {"Ni–Ni": 3.84}, "lowest_mixture_of_other_formulas": [{"formula": "LaNi", "space_group": "Cmcm", "share_of_atoms": 0.357, "formation_energy_eV_per_atom": -0.264, "structure_is_from": "the Materials Project"}, {"formula": "La7Ni3", "space_group": "P6_3mc", "share_of_atoms": 0.357, "formation_energy_eV_per_atom": -0.2, "structure_is_from": "the Materials Project"}, {"formula": "Ca", "share_of_atoms": 0.286}], "energy_above_that_mixture_meV_per_atom": 42}, "structure": {"cell": {"a": 13.239, "b": 3.842, "c": 9.551, "beta": 120.48}, "sites": [["Ca", "4i", 0.3229, 0, 0.1946], ["La", "2a", 0, 0, 0], ["La", "4i", 0.1214, 0, 0.4348], ["Ni", "4i", 0.3336, 0, 0.7448]], "relaxed_in": "r²SCAN", "before_relaxation": {"source": "a calculated one from the Alexandria database", "space_group": "C2/m", "cell": {"a": 13.074, "b": 3.878, "c": 9.46, "beta": 119.29}, "sites": [["Ca", "4i", 0.3261, 0, 0.193], ["La", "2a", 0, 0, 0], ["La", "4i", 0.1213, 0, 0.4358], ["Ni", "4i", 0.335, 0, 0.7495]]}}, "notes_on_the_results": {"notes": ["The relaxed crystal is itself among the listed phases, one from Alexandria.", "No lower state came from starting with parallel spins."]}, "run_times": {"relaxation_and_ground_state": ["The learned potential PET-OMat, first guess at the structure, which DFT may not use (7 atoms): 11 s on 4 vCPUs (AMD EPYC).", "r²SCAN single point, 4 runs (7 atoms): from 15 s (180 k-points, light settings) to 38 s (180 k-points, spin-polarised, light settings) on 4 vCPUs (AMD EPYC), summing to 2.0 min.", "r²SCAN single point (7 atoms, 432 k-points): 11 s on 16 vCPUs (Intel Xeon).", "r²SCAN relaxation (7 atoms, 200 k-points, 6 steps): 17 s on 16 vCPUs (AMD EPYC).", "r²SCAN single point with band energies (7 atoms, 216 k-points, bands at 283 k-points): 13 s on 16 vCPUs (AMD EPYC).", "Together these used 20 vCPU-minutes."]}}